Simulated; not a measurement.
{"material": "amorphous Si₆₉La₂₁Al₁₀ oxide", "nominal_atomic_percent": {"Al": 3.51, "La": 7.38, "O": 64.85, "Si": 24.25}, "how_its_cells_were_made": "The learned potential PET-MAD-S 1.6 cooled 6 melts of about 100 atoms (starting temperature 3500 to 4400 K) at 77 to 97 K/ps, with its pressure corrected to DFT's, to 45% of their starting temperature, and then to 300 K in a few ps. VASP, in r²SCAN+rVV10 without spin, then relaxed each glass's atoms and volume at 0 K. Springs kept the hot anions from pairing. So fast a quench leaves more disorder than a real glass has, and the composition may really crystallise or unmix.", "cell": "Number 5 of 6. One cell's values scatter about the glass's.", "atoms_in_the_cell": {"Al": 3, "La": 7, "O": 65, "Si": 25}, "structure": {"method": "A learned potential's quench, last relaxed in r²SCAN+rVV10 by our DFT code.", "cubic_cell_side_angstrom": 11.065, "positions_angstrom": {"Al": [[9.81, 8.8, 10.94], [2.45, 3.48, 0.61], [6.61, 2.51, 4.73]], "La": [[1.73, 9.82, 5.05], [6.99, 5.96, 3.43], [1.84, 7.52, 1.7], [9.96, 2.87, 6.47], [9.7, 6.96, 6.37], [10.6, 1.7, 10.73], [3.29, 1.82, 6.38]], "O": [[3.45, 2.73, 3.48], [8.68, 9.88, 2.94], [5.96, 7.38, 1.0], [8.78, 2.87, 10.15], [1.63, 6.27, 10.83], [10.22, 10.35, 0.73], [8.19, 8.83, 10.45], [1.88, 9.01, 9.31], [5.84, 0.39, 6.91], [9.95, 3.41, 2.78], [11.03, 1.91, 8.49], [6.93, 10.01, 5.03], [3.9, 8.17, 2.48], [5.08, 5.66, 10.28], [7.94, 2.06, 1.87], [0.4, 8.59, 7.01], [8.37, 2.16, 4.52], [3.9, 3.37, 10.78], [3.4, 5.21, 4.34], [3.95, 6.9, 5.98], [5.55, 10.05, 1.42], [1.71, 0.22, 7.03], [8.03, 4.14, 7.82], [5.73, 5.65, 7.53], [5.58, 1.15, 4.53], [1.91, 7.48, 4.19], [0.38, 9.62, 3.01], [8.33, 7.47, 7.99], [6.34, 3.52, 3.3], [3.67, 1.52, 8.53], [6.25, 4.01, 0.84], [10.27, 7.71, 1.16], [1.83, 2.07, 1.56], [6.13, 7.89, 9.37], [2.73, 4.75, 1.84], [10.13, 4.9, 4.94], [6.18, 3.38, 9.4], [1.78, 0.98, 4.26], [3.45, 0.2, 2.44], [10.12, 0.9, 2.72], [1.48, 5.94, 6.19], [4.18, 9.95, 8.75], [1.35, 3.35, 6.69], [1.02, 3.69, 10.67], [5.97, 0.54, 9.52], [6.47, 8.36, 3.19], [7.83, 1.6, 8.1], [8.47, 5.79, 1.87], [5.43, 1.62, 1.49], [0.6, 5.19, 8.53], [10.34, 0.7, 6.33], [3.94, 8.11, 10.72], [6.1, 3.37, 6.16], [10.18, 5.42, 10.88], [4.07, 10.3, 5.39], [11.03, 5.71, 2.41], [8.51, 7.84, 4.58], [3.26, 4.86, 7.68], [10.91, 10.51, 8.77], [7.55, 9.93, 8.18], [1.2, 3.94, 3.85], [3.8, 0.29, 10.94], [10.61, 8.1, 9.57], [3.68, 7.33, 8.38], [7.57, 5.48, 5.63]], "Si": [[9.07, 2.08, 3.03], [4.34, 0.38, 9.4], [2.71, 4.16, 3.33], [6.84, 0.29, 8.18], [0.43, 8.97, 8.58], [3.42, 8.64, 9.26], [5.36, 8.56, 2.0], [7.73, 9.09, 3.97], [9.89, 6.14, 1.26], [4.22, 6.18, 7.42], [6.81, 4.69, 6.79], [0.24, 0.55, 7.62], [2.65, 6.44, 5.13], [10.81, 4.55, 3.54], [6.47, 2.78, 1.85], [2.52, 1.45, 2.93], [10.16, 10.35, 2.39], [0.61, 5.23, 10.21], [5.3, 4.09, 10.57], [5.57, 10.85, 5.4], [5.33, 7.22, 10.58], [7.61, 8.5, 8.99], [1.66, 4.78, 7.34], [4.58, 0.27, 1.29], [7.69, 2.99, 9.0]]}}, "density": {"method": "The volume that VASP's r²SCAN+rVV10 gave after the learned potential's quench.", "known_error": "It was 4% from the measured density (root mean square) in 45 oxide glasses and dense films.", "g_per_cm3": 3.43}, "thermal_conductivity": {"method": "Calculated by the harmonic theory of Allen and Feldman, in r²SCAN+rVV10 without spin, by our plane-wave PAW DFT code. That relaxed the cell's atoms again at its volume, to 0.003 eV/Å, and found its force constants by perturbation theory, at 500 eV and Γ. They were interpolated to 4×4×4 wavevectors, with the long-ranged forces of the Born charges. A mode's diffusivity sums its couplings to the others by the heat flux, and we gave that sum's delta function a Gaussian's standard deviation of 1.4 meV, which is four spacings of the lower half of the modes. The modes have Bose–Einstein statistics, and the structure is frozen at every temperature. Anharmonicity, the long free paths of sound waves, any electrons' heat and a film's interfaces are left out.", "known_error": "It usually reads low, and it failed its check on films. For about 55 bulk oxide glasses at room temperature, it gave a median 0.8 of the measured value, and 0.65 to 1.1 for eight in ten. About a quarter of those were measured as diffusivities, which we multiplied by our own heat capacities. For 19 oxide and nitride films the median was 0.8 too, but that range was 0.5 to 1.6, and it predicted the changes between one laboratory's films no better than assuming none. In–Zn and In–Ga–Zn oxides read 0.45 to 0.75, and no oxide of Hf or Zr could be checked. Other temperatures are nearly unchecked, and the cold values can be much lower still, as Si₃N₄'s was at 100 K.", "at_300_k_w_per_m_k": 0.751, "along_x_y_and_z_at_300_k_w_per_m_k": [0.668, 0.806, 0.778], "by_temperature_w_per_m_k": {"100 K": 0.385, "150 K": 0.523, "200 K": 0.621, "250 K": 0.694, "300 K": 0.751, "400 K": 0.83, "500 K": 0.88, "600 K": 0.913}}, "dielectric_response": {"method": "Perturbation theory in r²SCAN+rVV10 by our DFT code, on a shifted 2×2×2 mesh, with the ions' part from the harmonic modes at Γ. One soft mode can dominate that part in a cell.", "known_error": "These weren't themselves checked against measurements. In 356 oxide cells both constants were a median 2% above those of a method in VASP, whose static constant erred by about 25% against measured oxides. That one was 1.6 to 1.8 times too high for five of nine films with much La or Zr, and only 0.4 to 0.6 of the four highest measured constants, those of Nb₂O₅, SrTa₂O₆, LaLuO₃ and a bismuth borate.", "electronic_dielectric_constant": 2.72, "static_dielectric_constant": 8.69, "mean_born_charges_e": {"Al": 2.67, "La": 3.9, "O": -1.8, "Si": 3.28}}, "run_times": ["r²SCAN+rVV10 relaxation, perturbation theory with a field and Allen–Feldman sums in our DFT code (100 atoms): 431 s on 16 vCPUs (AMD EPYC)."]}